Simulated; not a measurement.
{"formula": "Au8Zn3Ga2", "space_group": "Cmmm", "property": "relaxed structure and formation energy", "method": {"name": "r²SCAN", "program": "dft", "known_error": "On alloys and other crystals with few anions or none in our tests, it missed measured formation enthalpies by 0.05 eV per atom and volumes by 1.5% on average. Its competing phases and elements may have used any of our builds. Put on one zero, their energies agreed within 0.13 meV per atom in nine of ten, but about one magnetic run in fifty ended in another state."}, "notes": ["A learned potential took the relaxation's first steps, and DFT finished it. No distortion of lower symmetry was looked for, except any that an order of spins or orbitals brings, so the crystal may be unstable against one.", "The values with spin–orbit coupling rest on a further run, with no atom moved. All the others leave it out.", "The hull is built from a list of measured and predicted phases of these elements, in the same method. Most of those were relaxed by a learned potential and then loosely by DFT, which in a few left the potential's cell as it was.", "In our tests the cohesive energies of 22 transition metals missed by 0.4 eV per atom on average, and a compound carries its elements' errors in proportion.", "The states at the Fermi level are averaged over about 0.1 eV.", "A label such as Au1 counts that element's sites, in the structure's order.", "The formation energy is relative to fcc Au, hcp Zn and α-Ga.", "Our list of phases has no other structure of this formula, so none was compared."], "values": {"formation_energy_eV_per_atom": -0.138, "energy_above_hull_meV_per_atom": 52, "cohesive_energy_eV_per_atom": 3.02, "band_gap_eV": 0.0, "states_at_fermi_level_per_eV_per_atom": 0.28, "unenhanced_sommerfeld_coefficient_mJ_per_K2_per_mol_of_atoms": 0.65, "density_g_per_cm3": 13.7, "volume_Å3_per_atom": 17.81, "magnetic_order": "none", "formation_energy_with_spin_orbit_eV_per_atom": -0.141, "band_gap_with_spin_orbit_eV": 0.0, "states_at_fermi_level_with_spin_orbit_per_eV_per_atom": 0.28, "dimensions_of_bonding": 3, "is_polar": false, "nearest_neighbours_Å": {"Au–Ga": 2.6, "Au–Zn": 2.64}, "neighbours": {"Au1": "2 Ga at 2.63 Å, 2 Zn at 2.64 Å and 6 Au (1 at 2.82, 1 at 2.96 and 4 at 3.11 Å)", "Au2": "2 Ga at 2.64 Å, 4 Zn (2 at 2.73 and 2 at 2.74 Å) and 5 Au (1 at 2.96 and 4 at 3.08 Å)", "Au3": "2 Ga at 2.60 and 2.71 Å, 3 Zn (1 at 2.66 and 2 at 2.67 Å) and 6 Au at 2.97 to 3.11 Å", "Zn1": "8 Au (4 at 2.66 and 4 at 2.74 Å), 4 Zn at 3.07 Å and 2 Ga at 3.15 Å", "Zn2": "8 Au (2 at 2.64, 4 at 2.67 and 2 at 2.73 Å) and 2 Zn at 3.07 Å", "Ga": "8 Au at 2.60 to 2.71 Å and 1 Zn at 3.15 Å"}, "lowest_mixture_of_other_formulas": [{"formula": "Au5Zn3", "space_group": "Ibam", "share_of_atoms": 0.462, "formation_energy_eV_per_atom": -0.192, "structure_is_from": "the Materials Project"}, {"formula": "AuGa", "space_group": "Pnma", "share_of_atoms": 0.308, "formation_energy_eV_per_atom": -0.219, "structure_is_from": "the Materials Project"}, {"formula": "Au3Zn", "space_group": "Cmce", "share_of_atoms": 0.231, "formation_energy_eV_per_atom": -0.149, "structure_is_from": "the Materials Project"}], "energy_above_that_mixture_meV_per_atom": 52}, "structure": {"cell": {"a": 8.796, "b": 12.071, "c": 4.362}, "sites": [["Au", "4i", 0, 0.1169, 0], ["Au", "4i", 0, 0.3623, 0], ["Au", "8q", 0.2476, 0.3729, 0.5], ["Zn", "2c", 0.5, 0, 0.5], ["Zn", "4g", 0.2541, 0, 0], ["Ga", "4j", 0, 0.2386, 0.5]], "relaxed_in": "r²SCAN", "before_relaxation": {"source": "a calculated one from the Alexandria database", "space_group": "P2/m", "cell": {"a": 7.647, "b": 4.305, "c": 7.762, "beta": 109.83}, "sites": [["Au", "2m", 0.1177, 0, 0.3733], ["Au", "2m", 0.3749, 0, 0.1117], ["Au", "2n", 0.1374, 0.5, 0.8601], ["Au", "2n", 0.3817, 0.5, 0.6105], ["Zn", "1a", 0, 0, 0], ["Zn", "2n", 0.2468, 0.5, 0.2418], ["Ga", "2m", 0.2619, 0, 0.734]]}}, "notes_on_the_results": {"notes": ["The crystal's relaxation began in space group P2/m with 13 atoms in the primitive cell, and ended within 0.03 Å of the higher symmetry of space group Cmmm.", "No lower state came from starting with parallel spins."]}, "run_times": {"relaxation_and_ground_state": ["The learned potential PET-MAD, first guess at the structure, which DFT may not use (13 atoms): 14 s on 4 vCPUs (AMD EPYC).", "r²SCAN single point, 2 runs (13 atoms): 9 s (128 k-points, light settings) and 23 s (48 k-points, spin-polarised) on 4 vCPUs.", "r²SCAN single point, 2 runs (13 atoms, 128 k-points, spin-polarised, light settings): 7 to 8 s each on 16 vCPUs (AMD EPYC).", "r²SCAN relaxation, 2 runs (13 atoms): 21 s (168 k-points, 8 steps) and 27 s (384 k-points, 7 steps) on 16 vCPUs (AMD EPYC).", "r²SCAN single point with band energies (13 atoms, 210 k-points, bands at 297 k-points): 17 s on 16 vCPUs (AMD EPYC).", "r²SCAN single point with density of states (13 atoms, 80 k-points, 640-point k-mesh for the density of states): 11 s on 16 vCPUs (AMD EPYC).", "r²SCAN+SOC single point with density of states (13 atoms, 80 k-points, 640-point k-mesh for the density of states): 40 s on 16 vCPUs (AMD EPYC).", "Together these used 38 vCPU-minutes."]}}